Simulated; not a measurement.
{"formula": "Na2HP3O9", "space_group": "P-1", "property": "relaxed structure and formation energy", "method": {"name": "r²SCAN", "program": "dft", "known_error": "On oxides and halides in our tests, it missed measured formation enthalpies by 0.07 eV per atom and volumes by 1% on average. Its competing phases and elements may have used any of our builds. Put on one zero, their energies agreed within 0.13 meV per atom in nine of ten, but about one magnetic run in fifty ended in another state."}, "notes": ["A learned potential took the relaxation's first steps, and DFT finished it. No distortion of lower symmetry was looked for, except any that an order of spins or orbitals brings, so the crystal may be unstable against one.", "The hull is built from a list of measured and predicted phases of these elements, in the same method. Most of those were relaxed by a learned potential and then loosely by DFT, which in a few left the potential's cell as it was.", "A label such as Na1 counts that element's sites, in the structure's order.", "The formation energy is relative to bcc Na, H₂ molecules, black P (measured enthalpies usually start from red P or else from white P, which lies higher) and O₂ molecules.", "The relaxed crystal is itself among the listed phases, one from the Materials Project.", "The gap in r²SCAN is typically 20 to 30% too narrow, by our tests."], "structure": {"cell": {"a": 6.724, "b": 7.056, "c": 7.703, "alpha": 92.66, "beta": 102.48, "gamma": 89.49}, "sites": [["Na", "2i", 0.0828, 0.1403, 0.3499], ["Na", "2i", 0.4126, 0.8479, 0.641], ["H", "2i", 0.3, 0.4689, 0.3111], ["P", "2i", 0.0408, 0.6632, 0.2706], ["P", "2i", 0.2687, 0.8664, 0.048], ["P", "2i", 0.4008, 0.3392, 0.7269], ["O", "2i", 0.0906, 0.8083, 0.4186], ["O", "2i", 0.0947, 0.7256, 0.0926], ["O", "2i", 0.1431, 0.4682, 0.3101], ["O", "2i", 0.1914, 0.3881, 0.7893], ["O", "2i", 0.2163, 0.8854, 0.8533], ["O", "2i", 0.2933, 0.0336, 0.1737], ["O", "2i", 0.3716, 0.1873, 0.5834], ["O", "2i", 0.4689, 0.7341, 0.0902], ["O", "2i", 0.4874, 0.5255, 0.6939]], "relaxed_in": "r²SCAN", "before_relaxation": {"source": "a calculated one from the Materials Project", "space_group": "P-1", "cell": {"a": 6.789, "b": 7.269, "c": 7.857, "alpha": 92.32, "beta": 102.53, "gamma": 90}, "sites": [["Na", "2i", 0.0849, 0.1429, 0.3454], ["Na", "2i", 0.4121, 0.8465, 0.6468], ["H", "2i", 0.2964, 0.4797, 0.3216], ["P", "2i", 0.0367, 0.6698, 0.276], ["P", "2i", 0.2669, 0.8622, 0.0522], ["P", "2i", 0.4046, 0.3385, 0.7224], ["O", "2i", 0.0852, 0.8152, 0.419], ["O", "2i", 0.0898, 0.7273, 0.098], ["O", "2i", 0.1398, 0.4803, 0.3208], ["O", "2i", 0.1947, 0.3843, 0.7842], ["O", "2i", 0.2157, 0.8774, 0.8594], ["O", "2i", 0.2939, 0.028, 0.1739], ["O", "2i", 0.3752, 0.1893, 0.5811], ["O", "2i", 0.4652, 0.7314, 0.0955], ["O", "2i", 0.4909, 0.5216, 0.6886]]}}, "values": {"formation_energy_eV_per_atom": -2.245, "energy_above_hull_meV_per_atom": 0, "cohesive_energy_eV_per_atom": 4.93, "band_gap_eV": 6.21, "gap_is_direct": false, "least_direct_gap_eV": 6.24, "density_g_per_cm3": 2.65, "volume_Å3_per_atom": 11.88, "magnetic_order": "none", "dimensions_of_bonding": 3, "is_polar": false, "nearest_neighbours_Å": {"H–O": 1.05, "P–O": 1.48, "Na–O": 2.26}, "neighbours": {"Na1": "6 O at 2.26 to 2.42 Å [NaO₆ octahedron, angles 81 to 98°]", "Na2": "6 O at 2.31 to 2.49 Å [NaO₆ octahedron, angles 80 to 99°]", "H": "1 O at 1.05 Å, facing 1 O at 1.44 Å (O–H···O 178°)", "P1, P2 and P3": "4 O at 1.48 to 1.64 Å", "O1 and O7": "1 P at 1.48 to 1.49 Å and 3 Na at 2.35 to 2.49 Å", "O2, O4 and O8": "2 P at 1.57 to 1.64 Å (131 to 138° apart)", "O3": "1 H at 1.05 Å, 1 P at 1.55 Å and 1 Na at 2.40 Å", "O5 and O6": "1 P at 1.48 Å and 2 Na at 2.26 to 2.32 Å", "O9": "1 H at 1.44 Å (bonded to another atom), 1 P at 1.50 Å and 1 Na at 2.36 Å"}, "shortest_distances_of_other_pairs_Å": {"Na–Na": 3.35}, "lowest_mixture_of_other_formulas": [{"formula": "NaPO3", "space_group": "P-1", "share_of_atoms": 0.667, "formation_energy_eV_per_atom": -2.407, "structure_is_from": "the Materials Project"}, {"formula": "HPO3", "space_group": "Pbcm", "share_of_atoms": 0.333, "formation_energy_eV_per_atom": -1.88, "structure_is_from": "our own calculations"}], "energy_above_that_mixture_meV_per_atom": -14}, "measured": ["Measured: volume 12.55 Å³/atom (diffraction)."], "notes_on_the_results": {"notes": ["Through its 6 O, each Na shares edges with 4 Na, and corners with 6 P. Through its 4 O, each P shares corners with 4 Na and 2 P (P–O–P 131 to 138°).", "Another structure of this formula, a measured one (COD 1007098) in space group P-1 too, lies 2 meV per atom above the crystal, which counts as a tie, and its volume is about 4% larger.", "No moments survive from a start with parallel spins.", "The band gap is indirect, from a point near k = (−0.32, 0.3, 0.32) to Γ. The least direct gap lies at Γ. Here k is in the reciprocal axes of the conventional cell."]}, "run_times": {"relaxation_and_ground_state": ["The learned potential PET-MAD, first guess at the structure, which DFT may not use (30 atoms): 34 s on 4 vCPUs (AMD EPYC).", "r²SCAN single point, 2 runs (30 atoms): 9 s (36 k-points, spin-polarised) and 26 s (120 k-points) on 16 vCPUs (AMD EPYC).", "r²SCAN relaxation (30 atoms, 36 k-points, 10 steps): 17 s on 16 vCPUs (AMD EPYC).", "r²SCAN single point with band energies, 2 runs (30 atoms, 36 k-points): 14 s (bands at 22 k-points) and 24 s (bands at 105 k-points) on 16 vCPUs (AMD EPYC).", "Together these used 26 vCPU-minutes."]}}